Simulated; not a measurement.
{"formula": "Hf2WGa2", "space_group": "P4/mbm", "property": "plasma frequency and Fermi velocity", "method": {"name": "r²SCAN", "program": "The DFT code and BoltzTraP2 26.3.1", "known_error": "In our tests on 28 metals, its plasma frequencies missed the measured ones by 13% in the median and were mostly too high, most of all in the magnets Fe and FeSn, at 1.7 and 2.6 times the measured."}, "notes": ["BoltzTraP2 interpolated the bands from 125 irreducible k-points. The sums over the Fermi surface are at 300 K, without spin–orbit coupling. The plasma frequency is Drude's, unscreened. All electrons are taken to have one mean free path λ, which isn't calculated. Correlations that make electrons heavier are left out."], "structure": {"cell": {"a": 6.9, "c": 3.663}, "sites": [["Hf", "4g", 0.1785, 0.6785, 0], ["W", "2b", 0, 0, 0.5], ["Ga", "4h", 0.3739, 0.8739, 0.5]], "relaxed_in": "r²SCAN", "starting_structure": "a calculated one from the Alexandria database"}, "values": {"plasma_frequency_eV": 4.23, "rms_fermi_velocity_1e5_m_per_s": 4.97, "resistivity_times_mean_free_path_1e-16_ohm_m2": 14.1, "lowest_plasma_frequency_eV": 3.84, "highest_plasma_frequency_eV": 4.9, "resistivity_times_mean_free_path_along_best_axis_1e-16_ohm_m2": 10.6, "resistivity_times_mean_free_path_along_worst_axis_1e-16_ohm_m2": 16.8}, "ground_state": {"method": "r²SCAN", "program": "dft", "energy_above_hull_meV_per_atom": 84, "magnetic_order": "none"}, "notes_on_the_results": {"notes": ["The plasma frequency is 3.84 eV in the ab plane and 4.90 along c, with a root mean square of 4.23. On their own k-mesh, these sums have 0.48 states per eV and atom at the Fermi level.", "The resistivity times λ is 16.8 × 10⁻¹⁶ Ω m² in the ab plane and 10.6 along c, with a harmonic mean of 14.1."]}, "run_times": {"this_property": ["r²SCAN single point with band energies (10 atoms, 252 k-points, bands at 54 k-points): 24 s on 4 vCPUs (Intel Xeon).", "r²SCAN single point with band energies, 2 runs (10 atoms, 252 k-points): 6 s (bands at 125 k-points) and 22 s (bands at 320 k-points) on 16 vCPUs.", "BoltzTraP2, band interpolation and Boltzmann transport, 2 runs (10 atoms, 6 bands): 4 s (54 irreducible k-points) and 4 s (125 irreducible k-points) on 4 vCPUs (Intel Xeon).", "Together these used 9.6 vCPU-minutes."]}}